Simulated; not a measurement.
{"reaction": "[Hg(C₅H₇O₂)(H₂O)₃]⁺ ⇌ [Hg(C₅H₇O₂)(OH)(H₂O)] + H₂O + H⁺", "what": "Loss of a proton from Hg(II) with 1 × acetylacetonate, at a net charge of +1", "ligand": {"name": "acetylacetonate", "as_a_neutral_molecule": "C₅H₈O₂", "SMILES_without_its_movable_protons,_and_with_its_donors_numbered": "CC(=[O:1])[CH-:3]C(C)=[O:2]"}, "about": "An equilibrium in water at 25 °C and infinite dilution, of the sort that decides what wet etches, cleans and polishes dissolve and keep in solution. A complex here has one central atom, and is given in its lowest form found, with whatever number of bound waters that has. Ions and ligands are crossed to fill series, so many of these species would really precipitate, polymerise or react further, or form too slowly to be seen, and none of that is considered.", "series": ["Loss of a proton from M(II) with 1 × acetylacetonate, at a net charge of +1", "Loss of a proton from Hg(II) with 1 × L, at a net charge of +1", "Loss of a proton from Hg(II) with n × acetylacetonate, at a net charge of +2 − n", "Loss of a proton from Hg(II) with 1 × acetylacetonate, at a net charge of q"], "method": {"solvent": "There are two models of the water, both inside a continuum. The fuller one gives each solute 12 explicit outer waters, beyond any that are bound to its centre. The other has no outer waters. The continuum has no hydrogen bonds, and hydrates small or highly charged ions too weakly, so without outer waters a reaction that neutralises charge is often too favourable by many powers of ten.", "structures": "The learned potential OrbMol-v2, with a cheap continuum and corrections from DFT, searched the number of bound waters, the donors, the protons' places, the shape and the conformation. The lowest forms were then relaxed in B3LYP-D4 by PySCF, in C-PCM water with SMD's radii, with def2-SVP on H to F, def2-TZVP on heavier atoms (less the main groups' f functions), and diffuse functions on N, chalcogens and halogens. They were ranked by their free energy in ωB97M-V, the main method, less 8 kJ/mol for each bound water, which is our estimate of its gain from outer waters. The lowest was given outer waters, as were any close second and any likely form with one or two more bound waters, which may last only among outer ones. The lowest of those was then taken, by that method and the potential's vibrations, or by DFT's own where those were in doubt. It's used in every method. The model with no outer waters uses the form from which that cluster was begun, which needn't be its own lowest. Except under its clusters, a species is described below as it is with no outer waters.", "outer_waters": "The learned potential searched about 250 arrangements of the outer waters on that form, and B3LYP-D4 relaxed the whole of the likeliest cluster in which the solute keeps its protons and ligands. Its vibrations are from one-sided differences of DFT's forces, less the potential's estimate of their anharmonic error. A solute X has the chemical potential of X(H₂O)₁₂, less that of (H₂O)₁₂ at a twelfth of the liquid's concentration. One minimum so stands for the liquid's many arrangements. Bound waters may come off as it relaxes, which leaves more than 12 outer ones, and those further ones are subtracted at water's own chemical potential. The solute's conformation isn't searched again among the waters, so it may keep an inner hydrogen bond that they would really open. A free ligand, or an ion with only water's ligands, usually has the mean of two or three independent searches. Any CCSD(T) value with outer waters is ωB97M-V's, plus what CCSD(T) changes in the reaction without them, in which each proton is for this counted as H₃O⁺ less H₂O. There is none if a species has another form among the waters.", "free_energies": "All methods share the terms for nuclear motion: a rigid rotor with B3LYP-D4's unscaled harmonic vibrations, from differences of its forces, with Grimme's free-rotor entropy for modes under about 100 cm⁻¹. Small imaginary wavenumbers, which waters' nearly free turns often give, count as real. The terms include the spin's multiplicity and the symmetry number, which for a complex and its clusters is that of its donors on the nearest ideal polyhedron, halved if it's chiral and its ligand isn't. A linear complex has the whole molecule's, if that is larger. Other forms, conformers and orbital degeneracy aren't counted. Solutes are at 1 mol/L, and water is the pure liquid.", "energies": "Final energies are single points by PySCF, in the def2-TZVPD basis with density fitting, in SMD's continuum of water at 25 °C, with SMD18's radii for Br and I and at least 2 Å for each metal. Elements past Kr have def2's scalar-relativistic core potentials, and there is no other relativity, no spin–orbit coupling and no counterpoise correction. The second continuum is C-PCM, with 1.2 times the van der Waals radii (1.32 Å for H, and at least 2.4 Å for metals) and no surface tensions. The values in a vacuum are on the same structures. There most ions with two or more negative charges don't bind their last electrons, which only the basis holds in. CCSD(T) is a composite estimate of its basis limit in a vacuum, with ωB97M-V's solvation energy added: Hartree–Fock in quadruple zeta, MP2's correlation extrapolated from triple and quadruple zeta (both by PySCF), and Psi4's DLPNO-CCSD(T) less its local MP2 in triple zeta, with its normal cut-offs, but for a tight one on pairs and looser ones on triples. The bases are jun-cc-pV(n+d)Z for H, B to F and Al to Cl, cc-pwCVnZ for the d block, and aug-cc-pwCVnZ less its highest diffuse shell for the heavier p block, with core potentials from Cu on. The d block's outer cores and the heavier p block's d shells are correlated, and other cores are frozen. On 14 small reactions of ours, the local approximation was 0.014 eV (0.6% of their mean size) from canonical CCSD(T) on average, and at most 0.04 eV (3%), and bound every complex a little too weakly. ωB97M-V was repeated in def2-QZVPPD, as a check of the basis. Psi4 repeated ωB97M-V as a second code, with PCMSolver's IEF-PCM on the same spheres, in the median of five tilings. It began from PySCF's orbitals in a small basis, and took from PySCF SMD's surface tensions and any core potentials' integrals.", "water": "With outer waters, a water molecule's chemical potential is the step from (H₂O)₁₂ to (H₂O)₁₃, by the means of about 16 searches of each. Without them, it's that of one molecule in the continuum, at 55.34 mol/L.", "protons": "With outer waters, the proton's chemical potential is calculated, as the step from (H₂O)₁₂ to H⁺(H₂O)₁₂. Without them it isn't calculated: its hydration free energy is −1112.5 kJ/mol, which Tissandier and colleagues derived from measurements (as given by Kelly, Cramer and Truhlar, J. Phys. Chem. B 111, 408).", "properties": "Charges, spins and Wiberg's bond orders are of ωB97M-V's orbitals in SMD, in intrinsic atomic orbitals that are built on the free atoms' Hartree–Fock orbitals. The frontier levels are that calculation's too, where the lowest empty one is often a diffuse state, and the dipole is about the centre of mass.", "tests": "Of 464 species that were searched again with twice the starts, 13 came out over 14 kJ/mol lower with outer waters, which is 2.5 powers of ten in a constant, and 13 as much higher. The largest fall was 25 kJ/mol. Of 925 searches of outer waters on ions that had several, 1 ended over 25 kJ/mol above their middle one, or the lower of two. Such a stray is left out, but wouldn't be noticed in a complex with a ligand, which nearly always has only one. In 189 reactions with no outer waters, ωB97M-V/def2-QZVPPD was 2.9 kJ/mol from the main method on average (4.2% of their free energies' mean size). In 189 reactions with no outer waters, ωB97M-V by Psi4 was 0.9 kJ/mol from the main method on average (1.3% of their free energies' mean size).", "runs": "The runs below include those on rival forms, whose warnings needn't apply to the forms that are used."}, "results": [{"model": "with 12 outer waters", "equation": "[Hg(C₅H₇O₂)(H₂O)₃]⁺ ⇌ [Hg(C₅H₇O₂)(OH)(H₂O)] + H₂O + H⁺", "known_error": "Against 183 pKa values of complexes and oxoacids that were measured, or follow from measured constants, ωB97M-V's values with 12 outer waters were 1.6 powers of ten off on average (26% of their mean size), with a mean error of −0.3. The other methods' average misses were: PBE0-D3(BJ) 2.2, r²SCAN-D4 2.6, CCSD(T) 2.1 (on 81). Between like-charged cases that differ only in the ion or the ligand, the 1548 changes were off by 55% of their measured mean size, and 90% of the 1221 of a power of ten or more had the right sign. Within one oxidation state, the 563 changes were off by 80% of their measured mean size, and 85% of the 362 of a power of ten or more had the right sign. The check of ωB97M-V, whose marks were 2 powers of ten, 50% and 85%, was missed. For the 50 with this case's charges, the mean error was −0.1, with a standard deviation of 2.5. For the 3 with this ion, the mean error was +0.3. Too few have this ligand to give an error for those.", "scatter": "Independent searches of one solute's outer waters scatter by about 6 kJ/mol, which here is a standard deviation of about 1.4 in the value.", "pKa": {"ωB97M-V": 4.4, "PBE0-D3(BJ)": 2.9, "r²SCAN-D4": 2.2}, "agreement": "The 3 methods agree in sign, and span 2.2, or 50% of ωB97M-V's value. They share the structures and the model of the water, whose errors aren't in that spread."}, {"model": "with no outer waters", "equation": "[Hg(C₅H₇O₂)(H₂O)₃]⁺ ⇌ [Hg(C₅H₇O₂)(OH)] + 2 H₂O + H⁺", "known_error": "Against 184 pKa values of complexes and oxoacids that were measured, or follow from measured constants, ωB97M-V's values with no outer waters were 3.7 powers of ten off on average (61% of their mean size), with a mean error of −1.6. The other methods' average misses were: PBE0-D3(BJ) 3.7, r²SCAN-D4 3.6, LC-ωPBE-D3(BJ) 3.8, CCSD(T) 4.3 (on 98). Between like-charged cases that differ only in the ion or the ligand, the 1583 changes were off by 91% of their measured mean size, and 87% of the 1256 of a power of ten or more had the right sign. Within one oxidation state, the 564 changes were off by 118% of their measured mean size, and 85% of the 363 of a power of ten or more had the right sign. The check of ωB97M-V, whose marks were 2 powers of ten, 50% and 85%, was missed. For the 50 with this case's charges, the mean error was −2.6, with a standard deviation of 3.1. For the 3 with this ion, the mean error was −1.8. Too few have this ligand to give an error for those.", "pKa": {"ωB97M-V": -2.5, "PBE0-D3(BJ)": -1.5, "r²SCAN-D4": -1.5, "LC-ωPBE-D3(BJ)": -1.7, "CCSD(T)": -3.0}, "agreement": "The 5 methods agree in sign, and span 1.5, or 60% of ωB97M-V's value. They share the structures and the model of the water, whose errors aren't in that spread.", "in_another_continuum": {"ωB97M-V in C-PCM": -3.1}, "repeats": {"ωB97M-V": -2.46, "ωB97M-V/def2-QZVPPD": -1.97, "ωB97M-V by Psi4": -2.52}}], "free_energy's_parts_kJ_per_mol": {"ωB97M-V energy in a vacuum": 1011.9, "ωB97M-V SMD solvation": 185.8, "the protons' cited hydration": -1112.5, "B3LYP-D4 nuclear motion, with spin and symmetry": -99.2, "total with no outer waters": -14.0, "ωB97M-V change to the model with outer waters": 39.2, "total with 12 outer waters": 25.1}, "species": [{"species": "[Hg(C₅H₇O₂)(H₂O)₃]⁺", "spin": "singlet", "coordination_number": 4, "shape": "irregular, and nearest to seesaw", "opposite_each_other": ["C of C₅H₇O₂ and H₂O"], "bonds_to_the_centre": [{"donor": "C of C₅H₇O₂", "B3LYP-D4_lengths_Å": [2.142], "ωB97M-V_bond_orders": [0.57]}, {"donor": "H₂O", "B3LYP-D4_lengths_Å": [2.215, 2.61, 2.653], "ωB97M-V_bond_orders": [0.18, 0.04, 0.04]}], "ωB97M-V_charges_e": {"Hg": 1.32, "C₅H₇O₂": -0.52, "H₂O, on average": 0.07}, "most_positive_proton": {"on": "O", "ωB97M-V_charge_e": 0.448, "B3LYP-D4_bond_length_Å": 0.974}, "ωB97M-V_levels_eV": {"highest filled": -9.849, "lowest empty": -0.224}, "ωB97M-V_dipole_D": 11.84, "ωB97M-V_SMD_solvation_energy_kJ_per_mol": -355.0, "CCSD_T1_diagnostic": 0.0147, "B3LYP-D4_zero_point_energy_kJ_per_mol": 478.4, "symmetry_number": 1, "searched": {"relaxations by the learned potential": 220, "constitutions ranked by DFT": 32, "forms that DFT began to relax": 9}, "other_forms": [{"form": "[Hg(C₅H₇O₂)(H₂O)₂]⁺", "spin": "singlet", "shape": "T-shaped", "donors": {"C of C₅H₇O₂": 1, "H₂O": 2}, "free_energy_above_it_with_no_outer_waters_kJ_per_mol": {"ωB97M-V": 2.0, "PBE0-D3(BJ)": -1.0, "r²SCAN-D4": 2.3, "LC-ωPBE-D3(BJ)": -0.7}}, {"form": "[Hg(C₅H₇O₂)(H₂O)]⁺", "spin": "singlet", "shape": "linear", "donors": {"C of C₅H₇O₂": 1, "H₂O": 1}, "free_energy_above_it_with_no_outer_waters_kJ_per_mol": {"ωB97M-V": -3.6, "PBE0-D3(BJ)": -6.3, "r²SCAN-D4": 1.3, "LC-ωPBE-D3(BJ)": -9.1}}], "B3LYP-D4_harmonic_wavenumbers_cm⁻¹": "13 16 38 44 46 59 63 72 78 104 118 125 135 151 165 171 200 209 300 314 337 339 348 359 432 471 546 570 598 632 676 713 813 927 967 992 1029 1033 1069 1175 1246 1339 1362 1368 1395 1401 1427 1429 1563 1578 1580 1694 1720 3034 3044 3117 3130 3134 3163 3164 3682 3757 3760 3770 3836 3840", "B3LYP-D4_atoms_Å": "Hg 0.000 0.000 0.000; C -2.410 -0.278 -2.711; C -0.967 -0.696 -2.716; O -0.240 -0.447 -3.675; C -0.378 -1.437 -1.543; C -1.161 -2.536 -0.870; C -0.333 -3.644 -0.274; O -2.386 -2.554 -0.822; H -2.580 0.479 -3.488; H -3.030 -1.163 -2.926; H -2.717 0.096 -1.724; H 0.632 -1.781 -1.800; H 0.035 -4.278 -1.100; H 0.551 -3.243 0.244; H -0.939 -4.254 0.408; O -0.459 -1.101 2.322; O -2.018 1.568 0.711; O 0.773 1.639 1.273; H -0.788 -2.000 2.162; H -1.204 -0.637 2.736; H -2.399 1.971 -0.086; H -2.727 1.007 1.064; H -0.023 2.098 1.603; H 1.243 1.313 2.061", "forms_compared_with_outer_waters": {"about": "Each is from its own search, and as DFT left it. Their free energies are by ωB97M-V and B3LYP-D4's vibrations, since the learned potential's were in doubt here.", "forms": [{"form": "[Hg(C₅H₇O₂)(H₂O)₃]⁺", "spin": "singlet", "shape": "seesaw", "donors": {"C of C₅H₇O₂": 1, "H₂O": 3}, "free_energy_kJ_per_mol": 0}, {"form": "[Hg(C₅H₇O₂)(H₂O)₂]⁺", "spin": "singlet", "shape": "T-shaped", "donors": {"C of C₅H₇O₂": 1, "H₂O": 2}, "free_energy_kJ_per_mol": 10}]}, "its_clusters_with_outer_waters": [{"hydrogen_bonds_given_to_the_outer_waters": 6, "hydrogen_bonds_taken_from_them": 6, "ωB97M-V_charge_on_them_e": 0.11, "B3LYP-D4_bonds_to_the_centre_Å": {"C of C₅H₇O₂": [2.156], "H₂O": [2.148, 2.617, 2.63]}, "ωB97M-V_chemical_potential_less_that_with_no_outer_waters_kJ_per_mol": -14.5}], "the_first_cluster's_B3LYP-D4_atoms_Å": "Hg 0.000 0.000 0.000; C -3.444 -1.231 -0.610; C -2.211 -1.343 -1.451; O -2.254 -1.094 -2.663; C -0.902 -1.758 -0.863; C -0.848 -2.827 0.178; C 0.397 -3.669 0.190; O -1.775 -3.048 0.963; H -4.197 -0.626 -1.130; H -3.844 -2.247 -0.454; H -3.221 -0.816 0.380; H -0.186 -1.970 -1.666; H 0.310 -4.403 -0.631; H 1.289 -3.059 -0.009; H 0.497 -4.206 1.141; O -2.028 -1.219 3.123; O -1.913 1.745 0.463; O 1.361 1.398 0.899; H -2.195 -1.704 2.296; H -2.446 -0.334 3.010; H -2.413 1.941 -0.360; H -2.546 1.542 1.189; H 0.858 2.215 1.214; H 1.820 1.000 1.708; O -0.020 1.524 -2.128; H 0.156 0.959 -2.916; H 0.434 2.388 -2.255; O 0.697 -1.635 3.141; H -0.262 -1.408 3.168; H 0.770 -2.535 3.537; O 2.469 0.333 3.015; H 3.341 -0.043 2.821; H 1.860 -0.448 3.136; O -1.576 -4.958 2.946; H -2.340 -4.802 3.521; H -1.660 -4.289 2.224; O -0.152 3.421 1.584; H -0.885 2.984 1.079; H 0.122 4.221 1.067; O 0.774 4.165 -2.347; H -0.105 4.466 -2.700; H 1.432 4.449 -3.000; O 0.706 5.513 0.060; H 0.827 5.070 -0.816; H 1.595 5.792 0.327; O -3.146 1.293 2.850; H -4.073 1.433 3.096; H -2.622 1.982 3.336; O -1.770 4.839 -3.031; H -2.189 3.985 -2.755; H -1.962 4.923 -3.978; O 0.795 -4.224 4.111; H -0.076 -4.536 3.760; H 0.722 -4.297 5.074; O -1.462 3.115 3.982; H -0.944 3.364 3.179; H -1.866 3.939 4.291; O -2.606 2.407 -2.105; H -1.701 2.018 -2.209; H -3.195 1.857 -2.673; O -4.075 0.684 -3.714; H -4.982 0.514 -3.418; H -3.547 -0.072 -3.367; O 0.061 -0.418 -4.064; H -0.193 -0.160 -4.963; H -0.764 -0.767 -3.655"}, {"species": "[Hg(C₅H₇O₂)(OH)]", "spin": "singlet", "coordination_number": 2, "shape": "linear", "opposite_each_other": ["C of C₅H₇O₂ and OH"], "bonds_to_the_centre": [{"donor": "C of C₅H₇O₂", "B3LYP-D4_lengths_Å": [2.125], "ωB97M-V_bond_orders": [0.5]}, {"donor": "OH", "B3LYP-D4_lengths_Å": [2.031], "ωB97M-V_bond_orders": [0.39]}], "ωB97M-V_charges_e": {"Hg": 1.25, "C₅H₇O₂": -0.57, "OH": -0.69}, "most_positive_proton": {"on": "O", "ωB97M-V_charge_e": 0.393, "B3LYP-D4_bond_length_Å": 0.971}, "ωB97M-V_levels_eV": {"highest filled": -9.507, "lowest empty": 0.209}, "ωB97M-V_dipole_D": 7.24, "ωB97M-V_SMD_solvation_energy_kJ_per_mol": -107.6, "CCSD_T1_diagnostic": 0.0159, "B3LYP-D4_zero_point_energy_kJ_per_mol": 322.7, "symmetry_number": 1, "searched": {"relaxations by the learned potential": 220, "constitutions ranked by DFT": 28, "forms that DFT began to relax": 9}, "B3LYP-D4_harmonic_wavenumbers_cm⁻¹": "35 42 55 81 96 117 126 134 144 210 315 368 460 523 530 573 658 682 856 882 907 980 983 1028 1035 1069 1176 1206 1344 1354 1395 1401 1404 1423 1426 1690 1738 3033 3033 3114 3114 3119 3161 3161 3772", "B3LYP-D4_atoms_Å": "Hg 0.000 0.000 0.000; C 2.098 -2.855 -1.255; C 2.198 -1.973 -0.037; O 2.404 -2.442 1.078; C 2.045 -0.497 -0.295; C 2.872 0.467 0.514; C 3.299 1.717 -0.212; O 3.201 0.259 1.678; H 2.034 -3.912 -0.966; H 1.229 -2.568 -1.868; H 2.996 -2.694 -1.876; H 2.158 -0.284 -1.366; H 2.457 2.144 -0.779; H 4.076 1.443 -0.946; H 3.704 2.456 0.491; O -1.964 0.492 0.159; H -2.205 0.429 1.098", "forms_compared_with_outer_waters": {"about": "Each is from its own search, and as DFT left it. Their free energies are by ωB97M-V and B3LYP-D4's vibrations, since the learned potential's were in doubt here.", "forms": [{"form": "[Hg(C₅H₇O₂)(OH)(H₂O)]", "spin": "singlet", "shape": "T-shaped", "donors": {"C of C₅H₇O₂": 1, "OH": 1, "H₂O": 1}, "free_energy_kJ_per_mol": 0}, {"form": "[Hg(C₅H₇O₂)(OH)]", "spin": "singlet", "shape": "linear", "donors": {"C of C₅H₇O₂": 1, "OH": 1}, "free_energy_kJ_per_mol": 0}]}, "its_clusters_with_outer_waters": [{"its_form_in_this_cluster": {"form": "[Hg(C₅H₇O₂)(OH)(H₂O)]", "spin": "singlet", "shape": "T-shaped", "donors": {"C of C₅H₇O₂": 1, "OH": 1, "H₂O": 1}}, "hydrogen_bonds_given_to_the_outer_waters": 3, "hydrogen_bonds_taken_from_them": 5, "ωB97M-V_charge_on_them_e": -0.14, "B3LYP-D4_bonds_to_the_centre_Å": {"C of C₅H₇O₂": [2.15], "OH": [2.056], "H₂O": [2.772]}, "ωB97M-V_chemical_potential_less_that_with_no_outer_waters_kJ_per_mol": -0.4}], "the_first_cluster's_B3LYP-D4_atoms_Å": "Hg 0.000 0.000 0.000; C 2.403 -2.312 -1.951; C 2.273 -1.787 -0.551; O 2.324 -2.544 0.424; C 2.086 -0.315 -0.410; C 2.804 0.413 0.680; C 3.100 1.866 0.413; O 3.163 -0.124 1.729; H 2.295 -3.404 -1.973; H 1.667 -1.834 -2.613; H 3.403 -2.033 -2.326; H 2.210 0.201 -1.369; H 2.290 2.345 -0.156; H 4.012 1.911 -0.209; H 3.286 2.402 1.353; O -1.957 0.511 0.368; H -1.971 1.013 1.218; O -1.038 -1.143 -3.652; H -0.661 -0.246 -3.500; H -2.005 -1.000 -3.565; O 1.020 -5.006 0.335; H 1.531 -5.672 0.820; H 1.592 -4.206 0.323; O -2.680 1.753 -1.842; H -2.453 1.372 -0.940; H -3.141 2.589 -1.683; O 0.383 -1.795 2.340; H 1.198 -2.036 1.857; H -0.234 -2.547 2.181; O -1.151 -4.010 1.720; H -1.335 -4.576 2.484; H -0.411 -4.457 1.240; O 0.141 0.425 3.934; H 0.242 -0.383 3.378; H 1.046 0.804 3.999; O -3.433 -1.646 -0.368; H -3.689 -1.350 -1.267; H -2.978 -0.852 0.013; O 2.794 1.333 4.056; H 2.903 2.278 3.867; H 3.073 0.880 3.228; O -1.836 1.879 2.786; H -1.074 1.408 3.219; H -1.519 2.781 2.631; O -3.702 -0.516 -2.966; H -4.482 -0.405 -3.530; H -3.469 0.388 -2.639; O -0.827 -2.373 -1.169; H -0.836 -1.991 -2.077; H -1.756 -2.274 -0.865; O -0.221 1.459 -3.044; H -0.117 2.038 -3.814; H -1.095 1.701 -2.654"}], "run_times": ["a search by a learned potential (OrbMol-v2, with a cheap continuum), with single points and forces by B3LYP-D4 in C-PCM water in PySCF, 2 runs (29 to 30 atoms): 595 to 642 s each on 16 vCPUs (AMD EPYC).", "relaxation of the likeliest forms by B3LYP-D4 in C-PCM water, in PySCF, 3 runs (18 to 30 atoms): 105 to 1,578 s each on 8 vCPUs (AMD EPYC, Intel Xeon).", "a search by a learned potential (OrbMol-v2, with a cheap continuum), with single points by B3LYP-D4 in C-PCM water in PySCF (3 atoms): 18 s on 8 vCPUs (AMD EPYC).", "relaxation of the likeliest forms by B3LYP-D4 in C-PCM water, in PySCF (3 atoms): 17 s on 4 vCPUs (AMD EPYC).", "vibrations by B3LYP-D4 in C-PCM water, in PySCF (3 atoms): 5 s on 4 vCPUs (AMD EPYC).", "def2-TZVPD single points in PySCF, in four functionals in SMD water, and in ωB97M-V also in C-PCM and a vacuum, 9 runs (3 to 24 atoms): 11 to 735 s each on 4 vCPUs (AMD EPYC).", "vibrations by B3LYP-D4 in C-PCM water, in PySCF, 4 runs (17 to 24 atoms): 215 to 628 s each on 16 vCPUs (AMD EPYC).", "a search for forms with more bound waters by a learned potential (OrbMol-v2, with a cheap continuum), with single points by B3LYP-D4 in C-PCM water in PySCF, 2 runs (23 to 30 atoms): 195 to 214 s each on 8 vCPUs (AMD EPYC).", "a search of outer waters by a learned potential (OrbMol-v2, with a cheap continuum), 5 runs (53 to 66 atoms): 877 to 1,627 s each on 32 vCPUs (AMD EPYC, Intel Xeon).", "relaxation with outer waters by B3LYP-D4 in C-PCM water, in PySCF, 4 runs (53 to 60 atoms): 985 to 1,435 s each on 16 vCPUs (AMD EPYC, Intel Xeon).", "def2-TZVPD single points in PySCF, in three functionals in SMD water, 3 runs (56 to 66 atoms): 924 to 1,476 s each on 32 vCPUs (AMD EPYC).", "def2-TZVPD single points in PySCF, in three functionals in SMD water, 2 runs (53 to 54 atoms): 1,007 to 1,288 s each on 16 vCPUs (AMD EPYC, Intel Xeon).", "relaxation with outer waters by B3LYP-D4 in C-PCM water, in PySCF (66 atoms): 876 s on 32 vCPUs (AMD EPYC).", "vibrations with outer waters by B3LYP-D4 in C-PCM water, in PySCF, 13 runs (53 to 66 atoms): 1,619 to 3,663 s each on 32 vCPUs (AMD EPYC, Intel Xeon).", "ωB97M-V/def2-QZVPPD single point in SMD water, in PySCF (24 atoms): 256 s on 16 vCPUs (Intel Xeon).", "ωB97M-V/def2-QZVPPD single point in SMD water, in PySCF (17 atoms): 129 s on 8 vCPUs (AMD EPYC).", "ωB97M-V/def2-QZVPPD single point in SMD water, in PySCF (3 atoms): 8 s on 4 vCPUs (AMD EPYC)."]}